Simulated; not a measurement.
{"material": "amorphous Sc₀.₇Ga₀.₃O₁.₅ on 4H-SiC", "family": "amorphous insulators on GaN and silicon carbide", "design": {"channel": "4H-SiC", "host": "Sc", "guest": "Ga", "share": 0.3, "nitrogen": 0}, "what": "one periodic stack of amorphous Sc₀.₇Ga₀.₃O₁.₅ and 4H-SiC(0001), with two interfaces", "formula": "Ga12Sc28C120H24O72Si120", "method": "Quenched from the melt with the learned potential PET-MAD, and partly relaxed in r²SCAN with the channel's inner planes held. The barriers use this stack's line-up, HSE06 edges for the channel, and dielectric-dependent PBE0 edges for the vibrating glass. The channel is two mirrored halves, whose backs are capped with hydrogen and face each other across a gap.", "check_against_measurements": {"summary": "Barriers for holes were compared with 18 photoemission values from three groups, mostly of simple oxides on GaN. A change of insulator within one group's values was 0.63 eV off, against 1.03 eV for predicting no change, but among the metal oxides alone it was hardly better than predicting no change. Barriers for electrons failed the same check (1.6 eV off, no better than no change), and oxynitrides, the interface's own dipole and the other properties are unchecked.", "properties": {"barrier for holes": {"bar": "missed, with an error in a change of 0.63 eV, where 0.5 was allowed and predicting no change gives 1.03", "least_change_taken_as_resolved": "0.65 eV"}}, "failed": {"barrier for electrons": "an error in a change of 1.63 eV, against a bar of 0.50 and 1.60 for predicting no change"}}, "known_limit": "Against 12 measured cases on GaN and SiC, ten of this method's conduction edges were within about 0.8 eV, as often high as low. MgO's was about 3 eV too low, and that of an oxide of Al and Ti 1.5 eV too high. So a change in the barrier for electrons between insulators was no better than predicting none.", "caveats": ["By our own rule, a cell is partly crystallised if its cations' strongest Bragg peak is over half a perfect crystal's. Glassy ones have 0.15 to 0.4 of it, and some lie between.", "The hybrid's gaps of these glasses can miss those of real films by about 2 eV either way. Silica's is 9.9 eV against a measured 8.9 (Afanas'ev and Stesmans, 2000), and MgO's barriers on GaN are 2.3 eV for holes and 0.1 for electrons, against a measured 1.2 and 2.8 (Supardan and colleagues, 2019)."], "quench_ps": 13.8, "partly_crystallised": false, "strongest_bragg_peak_of_the_cations": 0.392, "barriers_ev": {"electrons": 0.398, "holes": 2.173}, "r2scan_gap_at_one_k_point_ev": 2.888, "largest_force_left_ev_angstrom": 0.048, "structure_from_learned_potential": {"lattice_angstrom": [[9.228, 5.328, 0.0], [-9.228, 5.328, 0.0], [0.0, 0.0, 43.369]], "sites_fractional": [["Si", 0.9991, 0.4995, 0.6329], ["Si", 0.1636, 0.8326, 0.6324], ["Si", 0.0033, 0.0045, 0.633], ["Si", 0.168, 0.3358, 0.6312], ["Si", 0.3339, 0.6681, 0.6332], ["Si", 0.3325, 0.1685, 0.6303], ["Si", 0.5008, 0.5008, 0.6329], ["Si", 0.6658, 0.8335, 0.6329], ["Si", 0.5028, 0.002, 0.6321], ["Si", 0.6642, 0.3341, 0.6309], ["Si", 0.8334, 0.671, 0.6315], ["Si", 0.8342, 0.1714, 0.6327], ["C", 0.1666, 0.6671, 0.6185], ["C", 0.3329, 0.9995, 0.6184], ["C", 0.1667, 0.1687, 0.6168], ["C", 0.3355, 0.5032, 0.6181], ["C", 0.4997, 0.8337, 0.6178], ["C", 0.4991, 0.3353, 0.6169], ["C", 0.6648, 0.6672, 0.6178], ["C", 0.8337, 0.0017, 0.619], ["C", 0.6669, 0.1683, 0.6172], ["C", 0.8335, 0.5017, 0.6179], ["C", 0.0014, 0.8369, 0.6175], ["C", 0.0007, 0.3351, 0.6174], ["Si", 0.1666, 0.6666, 0.5743], ["Si", 0.3331, 0.9995, 0.5741], ["Si", 0.1662, 0.1668, 0.5736], ["Si", 0.334, 0.5009, 0.5742], ["Si", 0.4998, 0.8332, 0.5742], ["Si", 0.4998, 0.3341, 0.5735], ["Si", 0.666, 0.6667, 0.5741], ["Si", 0.8333, 0.0002, 0.5746], ["Si", 0.6667, 0.1667, 0.5738], ["Si", 0.8336, 0.5003, 0.5741], ["Si", 0.0004, 0.8342, 0.574], ["Si", 0.9998, 0.3335, 0.574], ["C", 0.1667, 0.5, 0.5594], ["C", 0.3333, 0.8333, 0.5594], ["C", 0.1667, 1.0, 0.5594], ["C", 0.3333, 0.3333, 0.5594], ["C", 0.5, 0.6667, 0.5594], ["C", 0.5, 0.1667, 0.5594], ["C", 0.6667, 0.5, 0.5594], ["C", 0.8333, 0.8333, 0.5594], ["C", 0.6667, 1.0, 0.5594], ["C", 0.8333, 0.3333, 0.5594], ["C", 0.0, 0.6667, 0.5594], ["C", 0.0, 0.1667, 0.5594], ["Si", 0.1667, 0.5, 0.5158], ["Si", 0.3333, 0.8333, 0.5158], ["Si", 0.1667, 1.0, 0.5158], ["Si", 0.3333, 0.3333, 0.5158], ["Si", 0.5, 0.6667, 0.5158], ["Si", 0.5, 0.1667, 0.5158], ["Si", 0.6667, 0.5, 0.5158], ["Si", 0.8333, 0.8333, 0.5158], ["Si", 0.6667, 1.0, 0.5158], ["Si", 0.8333, 0.3333, 0.5158], ["Si", 0.0, 0.6667, 0.5158], ["Si", 0.0, 0.1667, 0.5158], ["C", 0.1667, 0.6667, 0.5012], ["C", 0.3333, 0.0, 0.5012], ["C", 0.1667, 0.1667, 0.5012], ["C", 0.3333, 0.5, 0.5012], ["C", 0.5, 0.8333, 0.5012], ["C", 0.5, 0.3333, 0.5012], ["C", 0.6667, 0.6667, 0.5012], ["C", 0.8333, 0.0, 0.5012], ["C", 0.6667, 0.1667, 0.5012], ["C", 0.8333, 0.5, 0.5012], ["C", 0.0, 0.8333, 0.5012], ["C", 0.0, 0.3333, 0.5012], ["Si", 0.1667, 0.6667, 0.4577], ["Si", 0.3333, 0.0, 0.4577], ["Si", 0.1667, 0.1667, 0.4577], ["Si", 0.3333, 0.5, 0.4577], ["Si", 0.5, 0.8333, 0.4577], ["Si", 0.5, 0.3333, 0.4577], ["Si", 0.6667, 0.6667, 0.4577], ["Si", 0.8333, 0.0, 0.4577], ["Si", 0.6667, 0.1667, 0.4577], ["Si", 0.8333, 0.5, 0.4577], ["Si", 0.0, 0.8333, 0.4577], ["Si", 0.0, 0.3333, 0.4577], ["C", 1.0, 0.5, 0.4433], ["C", 0.1667, 0.8333, 0.4433], ["C", 0.0, 0.0, 0.4433], ["C", 0.1667, 0.3333, 0.4433], ["C", 0.3333, 0.6667, 0.4433], ["C", 0.3333, 0.1667, 0.4433], ["C", 0.5, 0.5, 0.4433], ["C", 0.6667, 0.8333, 0.4433], ["C", 0.5, 1.0, 0.4433], ["C", 0.6667, 0.3333, 0.4433], ["C", 0.8333, 0.6667, 0.4433], ["C", 0.8333, 0.1667, 0.4433], ["Si", 1.0, 0.5, 0.3997], ["Si", 0.1667, 0.8333, 0.3997], ["Si", 0.0, 0.0, 0.3997], ["Si", 0.1667, 0.3333, 0.3997], ["Si", 0.3333, 0.6667, 0.3997], ["Si", 0.3333, 0.1667, 0.3997], ["Si", 0.5, 0.5, 0.3997], ["Si", 0.6667, 0.8333, 0.3997], ["Si", 0.5, 1.0, 0.3997], ["Si", 0.6667, 0.3333, 0.3997], ["Si", 0.8333, 0.6667, 0.3997], ["Si", 0.8333, 0.1667, 0.3997], ["C", 0.1667, 0.6667, 0.3851], ["C", 0.3333, 0.0, 0.3851], ["C", 0.1667, 0.1667, 0.3851], ["C", 0.3333, 0.5, 0.3851], ["C", 0.5, 0.8333, 0.3851], ["C", 0.5, 0.3333, 0.3851], ["C", 0.6667, 0.6667, 0.3851], ["C", 0.8333, 0.0, 0.3851], ["C", 0.6667, 0.1667, 0.3851], ["C", 0.8333, 0.5, 0.3851], ["C", 0.0, 0.8333, 0.3851], ["C", 0.0, 0.3333, 0.3851], ["H", 0.1667, 0.6667, 0.3604], ["H", 0.3333, 0.0, 0.3604], ["H", 0.1667, 0.1667, 0.3604], ["H", 0.3333, 0.5, 0.3604], ["H", 0.5, 0.8333, 0.3604], ["H", 0.5, 0.3333, 0.3604], ["H", 0.6667, 0.6667, 0.3604], ["H", 0.8333, 0.0, 0.3604], ["H", 0.6667, 0.1667, 0.3604], ["H", 0.8333, 0.5, 0.3604], ["H", 0.0, 0.8333, 0.3604], ["H", 0.0, 0.3333, 0.3604], ["Si", 0.0012, 0.5046, 0.0005], ["Si", 0.1686, 0.8366, 0.9996], ["Si", 0.0052, 0.0038, 0.9994], ["Si", 0.1674, 0.3368, 0.9987], ["Si", 0.3359, 0.6703, 0.9986], ["Si", 0.3342, 0.1694, 0.0001], ["Si", 0.501, 0.5039, 0.9988], ["Si", 0.6685, 0.8365, 0.9997], ["Si", 0.5029, 0.0037, 0.9996], ["Si", 0.671, 0.3371, 0.0001], ["Si", 0.8351, 0.6721, 0.9993], ["Si", 0.832, 0.1655, 0.9999], ["C", 0.1694, 0.6703, 0.0139], ["C", 0.3355, 0.0022, 0.014], ["C", 0.1685, 0.1704, 0.0141], ["C", 0.3337, 0.5031, 0.0138], ["C", 0.5022, 0.8368, 0.0139], ["C", 0.5021, 0.3361, 0.0136], ["C", 0.6683, 0.6702, 0.014], ["C", 0.8365, 0.0016, 0.0139], ["C", 0.6677, 0.1685, 0.0148], ["C", 0.8347, 0.505, 0.0145], ["C", 0.0028, 0.8365, 0.0143], ["C", 0.9989, 0.3348, 0.0137], ["Si", 0.1674, 0.6674, 0.0578], ["Si", 0.3337, 0.0002, 0.0579], ["Si", 0.1669, 0.1674, 0.0578], ["Si", 0.3333, 0.5006, 0.0575], ["Si", 0.5003, 0.8338, 0.0578], ["Si", 0.5003, 0.3339, 0.0576], ["Si", 0.6669, 0.6673, 0.0577], ["Si", 0.834, 0.0001, 0.0578], ["Si", 0.6667, 0.1668, 0.0581], ["Si", 0.8334, 0.501, 0.058], ["Si", 0.0005, 0.8338, 0.0579], ["Si", 0.9998, 0.3335, 0.0577], ["C", 0.1667, 0.5, 0.0724], ["C", 0.3333, 0.8333, 0.0724], ["C", 0.1667, 1.0, 0.0724], ["C", 0.3333, 0.3333, 0.0724], ["C", 0.5, 0.6667, 0.0724], ["C", 0.5, 0.1667, 0.0724], ["C", 0.6667, 0.5, 0.0724], ["C", 0.8333, 0.8333, 0.0724], ["C", 0.6667, 1.0, 0.0724], ["C", 0.8333, 0.3333, 0.0724], ["C", 0.0, 0.6667, 0.0724], ["C", 0.0, 0.1667, 0.0724], ["Si", 0.1667, 0.5, 0.1161], ["Si", 0.3333, 0.8333, 0.1161], ["Si", 0.1667, 1.0, 0.1161], ["Si", 0.3333, 0.3333, 0.1161], ["Si", 0.5, 0.6667, 0.1161], ["Si", 0.5, 0.1667, 0.1161], ["Si", 0.6667, 0.5, 0.1161], ["Si", 0.8333, 0.8333, 0.1161], ["Si", 0.6667, 1.0, 0.1161], ["Si", 0.8333, 0.3333, 0.1161], ["Si", 0.0, 0.6667, 0.1161], ["Si", 0.0, 0.1667, 0.1161], ["C", 0.1667, 0.6667, 0.1307], ["C", 0.3333, 0.0, 0.1307], ["C", 0.1667, 0.1667, 0.1307], ["C", 0.3333, 0.5, 0.1307], ["C", 0.5, 0.8333, 0.1307], ["C", 0.5, 0.3333, 0.1307], ["C", 0.6667, 0.6667, 0.1307], ["C", 0.8333, 0.0, 0.1307], ["C", 0.6667, 0.1667, 0.1307], ["C", 0.8333, 0.5, 0.1307], ["C", 0.0, 0.8333, 0.1307], ["C", 0.0, 0.3333, 0.1307], ["Si", 0.1667, 0.6667, 0.1742], ["Si", 0.3333, 0.0, 0.1742], ["Si", 0.1667, 0.1667, 0.1742], ["Si", 0.3333, 0.5, 0.1742], ["Si", 0.5, 0.8333, 0.1742], ["Si", 0.5, 0.3333, 0.1742], ["Si", 0.6667, 0.6667, 0.1742], ["Si", 0.8333, 0.0, 0.1742], ["Si", 0.6667, 0.1667, 0.1742], ["Si", 0.8333, 0.5, 0.1742], ["Si", 0.0, 0.8333, 0.1742], ["Si", 0.0, 0.3333, 0.1742], ["C", 1.0, 0.5, 0.1886], ["C", 0.1667, 0.8333, 0.1886], ["C", 0.0, 0.0, 0.1886], ["C", 0.1667, 0.3333, 0.1886], ["C", 0.3333, 0.6667, 0.1886], ["C", 0.3333, 0.1667, 0.1886], ["C", 0.5, 0.5, 0.1886], ["C", 0.6667, 0.8333, 0.1886], ["C", 0.5, 1.0, 0.1886], ["C", 0.6667, 0.3333, 0.1886], ["C", 0.8333, 0.6667, 0.1886], ["C", 0.8333, 0.1667, 0.1886], ["Si", 1.0, 0.5, 0.2322], ["Si", 0.1667, 0.8333, 0.2322], ["Si", 0.0, 0.0, 0.2322], ["Si", 0.1667, 0.3333, 0.2322], ["Si", 0.3333, 0.6667, 0.2322], ["Si", 0.3333, 0.1667, 0.2322], ["Si", 0.5, 0.5, 0.2322], ["Si", 0.6667, 0.8333, 0.2322], ["Si", 0.5, 1.0, 0.2322], ["Si", 0.6667, 0.3333, 0.2322], ["Si", 0.8333, 0.6667, 0.2322], ["Si", 0.8333, 0.1667, 0.2322], ["C", 0.1667, 0.6667, 0.2468], ["C", 0.3333, 0.0, 0.2468], ["C", 0.1667, 0.1667, 0.2468], ["C", 0.3333, 0.5, 0.2468], ["C", 0.5, 0.8333, 0.2468], ["C", 0.5, 0.3333, 0.2468], ["C", 0.6667, 0.6667, 0.2468], ["C", 0.8333, 0.0, 0.2468], ["C", 0.6667, 0.1667, 0.2468], ["C", 0.8333, 0.5, 0.2468], ["C", 0.0, 0.8333, 0.2468], ["C", 0.0, 0.3333, 0.2468], ["H", 0.1667, 0.6667, 0.2714], ["H", 0.3333, 0.0, 0.2714], ["H", 0.1667, 0.1667, 0.2714], ["H", 0.3333, 0.5, 0.2714], ["H", 0.5, 0.8333, 0.2714], ["H", 0.5, 0.3333, 0.2714], ["H", 0.6667, 0.6667, 0.2714], ["H", 0.8333, 0.0, 0.2714], ["H", 0.6667, 0.1667, 0.2714], ["H", 0.8333, 0.5, 0.2714], ["H", 0.0, 0.8333, 0.2714], ["H", 0.0, 0.3333, 0.2714], ["O", 0.5307, 0.6792, 0.8455], ["Sc", 0.3339, 0.8353, 0.9292], ["Sc", 0.3564, 0.4945, 0.8593], ["O", 0.7159, 0.1737, 0.7296], ["Sc", 0.8614, 0.3347, 0.936], ["O", 0.6699, 0.7121, 0.9041], ["O", 0.503, 0.5152, 0.9619], ["Sc", 0.6631, 0.1431, 0.8205], ["O", 0.6567, 0.831, 0.6709], ["O", 0.1736, 0.3143, 0.7865], ["O", 0.1613, 0.6881, 0.9059], ["O", 0.9828, 0.4145, 0.7303], ["Ga", 0.5611, 0.6712, 0.8038], ["Sc", 0.1614, 0.4844, 0.7026], ["Sc", 0.0506, 0.53, 0.8763], ["O", 0.3176, 0.2305, 0.723], ["O", 0.8838, 0.5882, 0.7204], ["Sc", 0.0377, 0.3505, 0.8147], ["O", 0.4623, 0.7389, 0.7819], ["O", 0.1737, 0.3373, 0.669], ["O", 0.3293, 0.0186, 0.9113], ["O", 0.8171, 0.1537, 0.9619], ["Sc", 0.6479, 0.9308, 0.7653], ["Sc", 0.9942, 0.667, 0.9333], ["O", 0.6768, 0.4719, 0.8409], ["O", 0.5135, 0.3115, 0.8997], ["O", 0.0122, 0.8525, 0.9102], ["Ga", 0.8748, 0.9971, 0.818], ["O", 0.6501, 0.3314, 0.6686], ["O", 0.5173, 0.8524, 0.7236], ["O", 0.5324, 0.4977, 0.7882], ["Ga", 0.6659, 0.0069, 0.9326], ["O", 0.1748, 0.4865, 0.8466], ["O", 0.7115, 0.0042, 0.8469], ["O", 0.5354, 0.0196, 0.7838], ["Sc", 0.6929, 0.0117, 0.697], ["O", 0.0138, 0.332, 0.9042], ["O", 0.3321, 0.493, 0.9042], ["O", 0.5121, 0.848, 0.9111], ["O", 0.3666, 0.9927, 0.7344], ["Ga", 0.6803, 0.83, 0.8708], ["O", 0.0424, 0.8917, 0.7276], ["O", 0.0129, 0.001, 0.9612], ["O", 0.5274, 0.1857, 0.8453], ["O", 0.1576, 0.3355, 0.9618], ["O", 0.7388, 0.8402, 0.7926], ["Sc", 0.546, 0.176, 0.7537], ["Ga", 0.1896, 0.1622, 0.8144], ["O", 0.3466, 0.6858, 0.9609], ["Sc", 0.6876, 0.3555, 0.8758], ["O", 0.6812, 0.3317, 0.9624], ["Ga", 0.9816, 0.7594, 0.6955], ["Sc", 0.8559, 0.5287, 0.8157], ["O", 0.3315, 0.1784, 0.6683], ["O", 0.1573, 0.8255, 0.6713], ["O", 0.5032, 0.4952, 0.6717], ["Sc", 0.8818, 0.1619, 0.8751], ["Sc", 0.3494, 0.8186, 0.7635], ["O", 0.0327, 0.008, 0.7876], ["Sc", 0.5249, 0.6671, 0.7049], ["Ga", 0.1614, 0.1762, 0.6922], ["O", 0.6888, 0.1817, 0.9097], ["Sc", 0.3391, 0.8529, 0.6975], ["O", 0.1737, 0.8132, 0.7776], ["Ga", 0.1777, 0.3263, 0.921], ["Ga", 0.5151, 0.3365, 0.8147], ["O", 0.6081, 0.3551, 0.7249], ["Sc", 0.8765, 0.85, 0.7563], ["Sc", 0.8154, 0.3824, 0.7017], ["O", 0.2109, 0.686, 0.7273], ["O", 0.9945, 0.5115, 0.9627], ["Sc", 0.4914, 0.6479, 0.9319], ["O", 0.507, 0.0089, 0.9608], ["O", 0.1694, 0.8385, 0.9611], ["O", 0.1827, 0.0227, 0.8445], ["O", 0.9977, 0.4909, 0.6708], ["O", 0.8346, 0.6864, 0.6684], ["O", 0.0221, 0.0164, 0.6707], ["Sc", 0.919, 0.2141, 0.7482], ["O", 0.8637, 0.6529, 0.7788], ["O", 0.9908, 0.4804, 0.791], ["Sc", 0.0266, 0.6142, 0.755], ["O", 0.8115, 0.0006, 0.9065], ["O", 0.8456, 0.6879, 0.9613], ["O", 0.3311, 0.1604, 0.9621], ["O", 0.8542, 0.8622, 0.8499], ["Sc", 0.6838, 0.5247, 0.7543], ["Sc", 0.3444, 0.1567, 0.874], ["O", 0.8266, 0.1801, 0.6703], ["O", 0.1875, 0.1701, 0.9059], ["O", 0.6715, 0.8432, 0.9612], ["O", 0.3502, 0.3153, 0.8403], ["O", 0.996, 0.652, 0.8486], ["O", 0.8505, 0.3197, 0.8471], ["O", 0.3461, 0.5117, 0.7263], ["O", 0.3329, 0.6677, 0.6719], ["O", 0.3504, 0.1809, 0.7865], ["O", 0.6803, 0.6911, 0.7347], ["Ga", 0.1714, 0.0262, 0.9343], ["O", 0.8694, 0.4887, 0.9049], ["Sc", 0.0225, 0.8438, 0.8623], ["Sc", 0.51, 0.195, 0.935], ["Sc", 0.2055, 0.0005, 0.76], ["O", 0.6627, 0.3265, 0.7883], ["O", 0.5082, 0.9968, 0.6701], ["O", 0.835, 0.1381, 0.7917], ["Sc", 0.8357, 0.847, 0.932], ["Ga", 0.27, 0.3429, 0.7494], ["Ga", 0.4851, 0.3244, 0.6916], ["O", 0.0183, 0.1681, 0.8392], ["O", 0.0938, 0.2506, 0.7241], ["O", 0.818, 0.995, 0.735]]}, "structure_after_r2scan": {"lattice_angstrom": [[9.228, 5.328, 0.0], [-9.228, 5.328, 0.0], [0.0, 0.0, 43.369]], "sites_fractional": [["Si", 0.998, 0.4974, 0.6327], ["Si", 0.1624, 0.8303, 0.6324], ["Si", 0.0024, 0.0022, 0.6332], ["Si", 0.1668, 0.3332, 0.6314], ["Si", 0.3328, 0.6658, 0.6331], ["Si", 0.3315, 0.1662, 0.6303], ["Si", 0.4999, 0.4982, 0.6329], ["Si", 0.6646, 0.8308, 0.6329], ["Si", 0.5013, 0.9996, 0.6323], ["Si", 0.6632, 0.3322, 0.6308], ["Si", 0.8327, 0.6689, 0.6317], ["Si", 0.8326, 0.1692, 0.6329], ["C", 0.1657, 0.6653, 0.6185], ["C", 0.332, 0.9976, 0.6185], ["C", 0.1658, 0.1669, 0.6168], ["C", 0.3343, 0.5008, 0.6183], ["C", 0.4989, 0.832, 0.6179], ["C", 0.4982, 0.3332, 0.6168], ["C", 0.6643, 0.6652, 0.6179], ["C", 0.8327, 0.9999, 0.6193], ["C", 0.6657, 0.1664, 0.6174], ["C", 0.8326, 0.5, 0.618], ["C", 0.0003, 0.8349, 0.6176], ["C", 0.9997, 0.3328, 0.6177], ["Si", 0.1664, 0.6662, 0.5744], ["Si", 0.3329, 0.999, 0.5742], ["Si", 0.1661, 0.1665, 0.5737], ["Si", 0.3339, 0.5005, 0.5742], ["Si", 0.4996, 0.8328, 0.5742], ["Si", 0.4997, 0.3338, 0.5736], ["Si", 0.6658, 0.6662, 0.5742], ["Si", 0.8332, 0.9999, 0.5747], ["Si", 0.6665, 0.1663, 0.5739], ["Si", 0.8335, 0.5, 0.5741], ["Si", 0.0003, 0.8339, 0.5741], ["Si", 0.9996, 0.333, 0.5741], ["C", 0.1667, 0.5, 0.5594], ["C", 0.3333, 0.8333, 0.5594], ["C", 0.1667, 1.0, 0.5594], ["C", 0.3333, 0.3333, 0.5594], ["C", 0.5, 0.6667, 0.5594], ["C", 0.5, 0.1667, 0.5594], ["C", 0.6667, 0.5, 0.5594], ["C", 0.8333, 0.8333, 0.5594], ["C", 0.6667, 1.0, 0.5594], ["C", 0.8333, 0.3333, 0.5594], ["C", 0.0, 0.6667, 0.5594], ["C", 0.0, 0.1667, 0.5594], ["Si", 0.1667, 0.5, 0.5158], ["Si", 0.3333, 0.8333, 0.5158], ["Si", 0.1667, 1.0, 0.5158], ["Si", 0.3333, 0.3333, 0.5158], ["Si", 0.5, 0.6667, 0.5158], ["Si", 0.5, 0.1667, 0.5158], ["Si", 0.6667, 0.5, 0.5158], ["Si", 0.8333, 0.8333, 0.5158], ["Si", 0.6667, 1.0, 0.5158], ["Si", 0.8333, 0.3333, 0.5158], ["Si", 0.0, 0.6667, 0.5158], ["Si", 0.0, 0.1667, 0.5158], ["C", 0.1667, 0.6667, 0.5012], ["C", 0.3333, 0.0, 0.5012], ["C", 0.1667, 0.1667, 0.5012], ["C", 0.3333, 0.5, 0.5012], ["C", 0.5, 0.8333, 0.5012], ["C", 0.5, 0.3333, 0.5012], ["C", 0.6667, 0.6667, 0.5012], ["C", 0.8333, 0.0, 0.5012], ["C", 0.6667, 0.1667, 0.5012], ["C", 0.8333, 0.5, 0.5012], ["C", 0.0, 0.8333, 0.5012], ["C", 0.0, 0.3333, 0.5012], ["Si", 0.1667, 0.6667, 0.4577], ["Si", 0.3333, 0.0, 0.4577], ["Si", 0.1667, 0.1667, 0.4577], ["Si", 0.3333, 0.5, 0.4577], ["Si", 0.5, 0.8333, 0.4577], ["Si", 0.5, 0.3333, 0.4577], ["Si", 0.6667, 0.6667, 0.4577], ["Si", 0.8333, 0.0, 0.4577], ["Si", 0.6667, 0.1667, 0.4577], ["Si", 0.8333, 0.5, 0.4577], ["Si", 0.0, 0.8333, 0.4577], ["Si", 0.0, 0.3333, 0.4577], ["C", 1.0, 0.5, 0.4433], ["C", 0.1667, 0.8333, 0.4433], ["C", 0.0, 0.0, 0.4433], ["C", 0.1667, 0.3333, 0.4433], ["C", 0.3333, 0.6667, 0.4433], ["C", 0.3333, 0.1667, 0.4433], ["C", 0.5, 0.5, 0.4433], ["C", 0.6667, 0.8333, 0.4433], ["C", 0.5, 1.0, 0.4433], ["C", 0.6667, 0.3333, 0.4433], ["C", 0.8333, 0.6667, 0.4433], ["C", 0.8333, 0.1667, 0.4433], ["Si", 1.0, 0.5, 0.3997], ["Si", 0.1667, 0.8333, 0.3997], ["Si", 0.0, 0.0, 0.3997], ["Si", 0.1667, 0.3333, 0.3997], ["Si", 0.3333, 0.6667, 0.3997], ["Si", 0.3333, 0.1667, 0.3997], ["Si", 0.5, 0.5, 0.3997], ["Si", 0.6667, 0.8333, 0.3997], ["Si", 0.5, 1.0, 0.3997], ["Si", 0.6667, 0.3333, 0.3997], ["Si", 0.8333, 0.6667, 0.3997], ["Si", 0.8333, 0.1667, 0.3997], ["C", 0.1667, 0.6667, 0.3851], ["C", 0.3333, 0.0, 0.3851], ["C", 0.1667, 0.1667, 0.3851], ["C", 0.3333, 0.5, 0.3851], ["C", 0.5, 0.8333, 0.3851], ["C", 0.5, 0.3333, 0.3851], ["C", 0.6667, 0.6667, 0.3851], ["C", 0.8333, 0.0, 0.3851], ["C", 0.6667, 0.1667, 0.3851], ["C", 0.8333, 0.5, 0.3851], ["C", 0.0, 0.8333, 0.3851], ["C", 0.0, 0.3333, 0.3851], ["H", 0.1667, 0.6667, 0.3604], ["H", 0.3333, 0.0, 0.3604], ["H", 0.1667, 0.1667, 0.3604], ["H", 0.3333, 0.5, 0.3604], ["H", 0.5, 0.8333, 0.3604], ["H", 0.5, 0.3333, 0.3604], ["H", 0.6667, 0.6667, 0.3604], ["H", 0.8333, 0.0, 0.3604], ["H", 0.6667, 0.1667, 0.3604], ["H", 0.8333, 0.5, 0.3604], ["H", 0.0, 0.8333, 0.3604], ["H", 0.0, 0.3333, 0.3604], ["Si", 0.9998, 0.501, 0.0006], ["Si", 0.167, 0.833, 0.9997], ["Si", 0.0038, 0.0006, 0.9994], ["Si", 0.1661, 0.3337, 0.9988], ["Si", 0.3346, 0.6669, 0.9988], ["Si", 0.3326, 0.166, 0.0001], ["Si", 0.4999, 0.5006, 0.999], ["Si", 0.6672, 0.8333, 0.9999], ["Si", 0.5014, 0.0004, 0.9998], ["Si", 0.6697, 0.3337, 0.0001], ["Si", 0.8337, 0.6686, 0.9995], ["Si", 0.8306, 0.1619, 0.0002], ["C", 0.1681, 0.667, 0.0138], ["C", 0.334, 0.9992, 0.014], ["C", 0.1674, 0.1677, 0.014], ["C", 0.3327, 0.4999, 0.0138], ["C", 0.501, 0.8339, 0.014], ["C", 0.501, 0.3332, 0.0134], ["C", 0.6671, 0.6672, 0.0141], ["C", 0.8354, 0.9986, 0.0139], ["C", 0.6666, 0.1656, 0.0148], ["C", 0.8336, 0.5019, 0.0144], ["C", 0.0016, 0.8337, 0.0143], ["C", 0.9981, 0.332, 0.0137], ["Si", 0.167, 0.6667, 0.0577], ["Si", 0.3334, 0.9996, 0.0578], ["Si", 0.1667, 0.1669, 0.0577], ["Si", 0.333, 0.5, 0.0574], ["Si", 0.5001, 0.8333, 0.0578], ["Si", 0.5, 0.3333, 0.0575], ["Si", 0.6667, 0.6668, 0.0577], ["Si", 0.8338, 0.9996, 0.0578], ["Si", 0.6664, 0.1662, 0.0581], ["Si", 0.8331, 0.5004, 0.0579], ["Si", 0.0002, 0.8333, 0.0578], ["Si", 0.9995, 0.3329, 0.0576], ["C", 0.1667, 0.5, 0.0724], ["C", 0.3333, 0.8333, 0.0724], ["C", 0.1667, 1.0, 0.0724], ["C", 0.3333, 0.3333, 0.0724], ["C", 0.5, 0.6667, 0.0724], ["C", 0.5, 0.1667, 0.0724], ["C", 0.6667, 0.5, 0.0724], ["C", 0.8333, 0.8333, 0.0724], ["C", 0.6667, 1.0, 0.0724], ["C", 0.8333, 0.3333, 0.0724], ["C", 0.0, 0.6667, 0.0724], ["C", 0.0, 0.1667, 0.0724], ["Si", 0.1667, 0.5, 0.1161], ["Si", 0.3333, 0.8333, 0.1161], ["Si", 0.1667, 1.0, 0.1161], ["Si", 0.3333, 0.3333, 0.1161], ["Si", 0.5, 0.6667, 0.1161], ["Si", 0.5, 0.1667, 0.1161], ["Si", 0.6667, 0.5, 0.1161], ["Si", 0.8333, 0.8333, 0.1161], ["Si", 0.6667, 1.0, 0.1161], ["Si", 0.8333, 0.3333, 0.1161], ["Si", 0.0, 0.6667, 0.1161], ["Si", 0.0, 0.1667, 0.1161], ["C", 0.1667, 0.6667, 0.1307], ["C", 0.3333, 0.0, 0.1307], ["C", 0.1667, 0.1667, 0.1307], ["C", 0.3333, 0.5, 0.1307], ["C", 0.5, 0.8333, 0.1307], ["C", 0.5, 0.3333, 0.1307], ["C", 0.6667, 0.6667, 0.1307], ["C", 0.8333, 0.0, 0.1307], ["C", 0.6667, 0.1667, 0.1307], ["C", 0.8333, 0.5, 0.1307], ["C", 0.0, 0.8333, 0.1307], ["C", 0.0, 0.3333, 0.1307], ["Si", 0.1667, 0.6667, 0.1742], ["Si", 0.3333, 0.0, 0.1742], ["Si", 0.1667, 0.1667, 0.1742], ["Si", 0.3333, 0.5, 0.1742], ["Si", 0.5, 0.8333, 0.1742], ["Si", 0.5, 0.3333, 0.1742], ["Si", 0.6667, 0.6667, 0.1742], ["Si", 0.8333, 0.0, 0.1742], ["Si", 0.6667, 0.1667, 0.1742], ["Si", 0.8333, 0.5, 0.1742], ["Si", 0.0, 0.8333, 0.1742], ["Si", 0.0, 0.3333, 0.1742], ["C", 1.0, 0.5, 0.1886], ["C", 0.1667, 0.8333, 0.1886], ["C", 0.0, 0.0, 0.1886], ["C", 0.1667, 0.3333, 0.1886], ["C", 0.3333, 0.6667, 0.1886], ["C", 0.3333, 0.1667, 0.1886], ["C", 0.5, 0.5, 0.1886], ["C", 0.6667, 0.8333, 0.1886], ["C", 0.5, 1.0, 0.1886], ["C", 0.6667, 0.3333, 0.1886], ["C", 0.8333, 0.6667, 0.1886], ["C", 0.8333, 0.1667, 0.1886], ["Si", 1.0, 0.5, 0.2322], ["Si", 0.1667, 0.8333, 0.2322], ["Si", 0.0, 0.0, 0.2322], ["Si", 0.1667, 0.3333, 0.2322], ["Si", 0.3333, 0.6667, 0.2322], ["Si", 0.3333, 0.1667, 0.2322], ["Si", 0.5, 0.5, 0.2322], ["Si", 0.6667, 0.8333, 0.2322], ["Si", 0.5, 1.0, 0.2322], ["Si", 0.6667, 0.3333, 0.2322], ["Si", 0.8333, 0.6667, 0.2322], ["Si", 0.8333, 0.1667, 0.2322], ["C", 0.1667, 0.6667, 0.2468], ["C", 0.3333, 0.0, 0.2468], ["C", 0.1667, 0.1667, 0.2468], ["C", 0.3333, 0.5, 0.2468], ["C", 0.5, 0.8333, 0.2468], ["C", 0.5, 0.3333, 0.2468], ["C", 0.6667, 0.6667, 0.2468], ["C", 0.8333, 0.0, 0.2468], ["C", 0.6667, 0.1667, 0.2468], ["C", 0.8333, 0.5, 0.2468], ["C", 0.0, 0.8333, 0.2468], ["C", 0.0, 0.3333, 0.2468], ["H", 0.1667, 0.6667, 0.2714], ["H", 0.3333, 0.0, 0.2714], ["H", 0.1667, 0.1667, 0.2714], ["H", 0.3333, 0.5, 0.2714], ["H", 0.5, 0.8333, 0.2714], ["H", 0.5, 0.3333, 0.2714], ["H", 0.6667, 0.6667, 0.2714], ["H", 0.8333, 0.0, 0.2714], ["H", 0.6667, 0.1667, 0.2714], ["H", 0.8333, 0.5, 0.2714], ["H", 0.0, 0.8333, 0.2714], ["H", 0.0, 0.3333, 0.2714], ["O", 0.5275, 0.6664, 0.8453], ["Sc", 0.3305, 0.8274, 0.9297], ["Sc", 0.3542, 0.4829, 0.8596], ["O", 0.71, 0.1621, 0.7301], ["Sc", 0.8595, 0.3272, 0.9362], ["O", 0.6665, 0.7053, 0.9042], ["O", 0.5017, 0.5102, 0.962], ["Sc", 0.6567, 0.1291, 0.8207], ["O", 0.6532, 0.8256, 0.671], ["O", 0.1713, 0.3022, 0.7868], ["O", 0.1577, 0.6802, 0.906], ["O", 0.98, 0.4017, 0.7295], ["Ga", 0.5568, 0.6558, 0.8035], ["Sc", 0.1573, 0.4825, 0.7014], ["Sc", 0.0496, 0.5219, 0.8765], ["O", 0.3221, 0.2332, 0.7225], ["O", 0.8768, 0.5729, 0.7201], ["Sc", 0.0367, 0.3402, 0.815], ["O", 0.4573, 0.7228, 0.7817], ["O", 0.1706, 0.333, 0.6694], ["O", 0.3255, 0.0099, 0.9115], ["O", 0.8152, 0.1481, 0.9621], ["Sc", 0.6412, 0.917, 0.7655], ["Sc", 0.99, 0.6592, 0.9335], ["O", 0.6712, 0.4578, 0.8407], ["O", 0.5101, 0.3015, 0.8995], ["O", 0.0078, 0.8442, 0.9101], ["Ga", 0.8703, 0.9842, 0.8177], ["O", 0.6484, 0.3284, 0.6685], ["O", 0.5113, 0.8433, 0.7237], ["O", 0.5268, 0.4819, 0.788], ["Ga", 0.6632, 0.0, 0.933], ["O", 0.1732, 0.4762, 0.8467], ["O", 0.7064, 0.9923, 0.8473], ["O", 0.5285, 0.0043, 0.784], ["Sc", 0.6885, 0.0038, 0.697], ["O", 0.0112, 0.3232, 0.904], ["O", 0.3293, 0.4852, 0.9043], ["O", 0.5089, 0.8418, 0.9113], ["O", 0.3573, 0.9794, 0.7357], ["Ga", 0.6755, 0.8187, 0.8704], ["O", 0.0372, 0.8711, 0.7287], ["O", 0.0101, 0.9955, 0.9611], ["O", 0.5225, 0.1722, 0.8457], ["O", 0.1552, 0.3316, 0.9617], ["O", 0.7335, 0.8252, 0.7925], ["Sc", 0.5374, 0.1622, 0.7541], ["Ga", 0.1853, 0.1509, 0.8148], ["O", 0.3442, 0.6799, 0.961], ["Sc", 0.6849, 0.3443, 0.8762], ["O", 0.6791, 0.326, 0.9623], ["Ga", 0.9795, 0.7447, 0.6955], ["Sc", 0.8497, 0.5127, 0.8156], ["O", 0.3299, 0.1749, 0.6683], ["O", 0.1563, 0.8208, 0.6714], ["O", 0.501, 0.4909, 0.6718], ["Sc", 0.8792, 0.1515, 0.8751], ["Sc", 0.3435, 0.8027, 0.7638], ["O", 0.0259, 0.9924, 0.788], ["Sc", 0.5184, 0.6587, 0.7043], ["Ga", 0.1616, 0.1716, 0.6921], ["O", 0.6854, 0.1746, 0.91], ["Sc", 0.3358, 0.8481, 0.6978], ["O", 0.1673, 0.7933, 0.779], ["Ga", 0.1753, 0.3183, 0.9212], ["Ga", 0.5095, 0.3214, 0.8149], ["O", 0.6046, 0.3417, 0.725], ["Sc", 0.8675, 0.8372, 0.7552], ["Sc", 0.8097, 0.3673, 0.7012], ["O", 0.2034, 0.6773, 0.7267], ["O", 0.9918, 0.5052, 0.9626], ["Sc", 0.488, 0.6412, 0.9324], ["O", 0.5044, 0.0036, 0.9608], ["O", 0.1666, 0.8326, 0.961], ["O", 0.1778, 0.0099, 0.8448], ["O", 0.9953, 0.4885, 0.6707], ["O", 0.8332, 0.6827, 0.6687], ["O", 0.0207, 0.0133, 0.6708], ["Sc", 0.9132, 0.2021, 0.7485], ["O", 0.8571, 0.6366, 0.7784], ["O", 0.9811, 0.4599, 0.7901], ["Sc", 0.0193, 0.5998, 0.7548], ["O", 0.8093, 0.9949, 0.907], ["O", 0.8427, 0.682, 0.9614], ["O", 0.329, 0.155, 0.9621], ["O", 0.8506, 0.8522, 0.8501], ["Sc", 0.6776, 0.5119, 0.7539], ["Sc", 0.3411, 0.1441, 0.8742], ["O", 0.8219, 0.1767, 0.6708], ["O", 0.1853, 0.1624, 0.906], ["O", 0.6692, 0.8377, 0.9613], ["O", 0.3457, 0.3027, 0.8406], ["O", 0.9896, 0.6379, 0.8484], ["O", 0.8466, 0.3068, 0.847], ["O", 0.337, 0.5054, 0.7262], ["O", 0.3306, 0.6639, 0.6719], ["O", 0.3441, 0.1625, 0.7875], ["O", 0.6714, 0.6778, 0.7347], ["Ga", 0.1684, 0.0184, 0.9346], ["O", 0.8672, 0.4797, 0.9048], ["Sc", 0.0173, 0.8308, 0.8624], ["Sc", 0.5072, 0.1884, 0.9355], ["Sc", 0.1946, 0.979, 0.7625], ["O", 0.6558, 0.3089, 0.789], ["O", 0.5048, 0.9922, 0.6704], ["O", 0.828, 0.1208, 0.7918], ["Sc", 0.833, 0.8406, 0.9324], ["Ga", 0.2631, 0.3349, 0.7488], ["Ga", 0.4839, 0.3196, 0.6915], ["O", 0.0145, 0.1561, 0.8389], ["O", 0.0859, 0.2291, 0.7253], ["O", 0.8103, 0.9819, 0.7349]]}, "definitions": "The barrier for holes is the channel's valence edge less the insulator's, and that for electrons is the insulator's conduction edge less the channel's. By our own rule, the glass's valence edge passes over one filled level for every 20 anions, which in oxides usually puts it 0.2 to 0.7 eV under the highest, and with nitrogen can put it further. Its conduction edge passes over up to as many empty levels that are spread over fewer than ten atoms.", "run_times": ["r²SCAN and HSE06 on the channel's crystal (8 atoms): 8 s on 16 vCPUs (Intel Xeon).", "melt, quench and vibrations of the glass with PET-MAD, 6 runs (110 atoms): 2,546 to 2,725 s each on 4 vCPUs (Intel Xeon).", "r²SCAN relaxation of the glass in the DFT code, 6 runs (110 atoms): 106 to 721 s each on 16 vCPUs (AMD EPYC, Intel Xeon).", "levels of the glass in the DFT code, once with HSE06 and twice with dielectric-dependent PBE0, 6 runs (110 atoms): 258 to 551 s each on 16 vCPUs (AMD EPYC, Intel Xeon).", "melt and quench of the insulator on the channel with PET-MAD, 10 runs (280 atoms): 1,276 to 1,896 s each on 16 vCPUs (AMD EPYC).", "r²SCAN relaxation of the stack in the DFT code, 10 runs (376 atoms): 144 to 460 s each on 16 vCPUs (Intel Xeon)."]}